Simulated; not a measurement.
{"title": "On bare monoclinic HfO₂(-111), one Hf atom takes 3 acnac", "sort": "removal by an acid", "process": "A model of a step in thermal atomic layer etching. Materials and reagents are varied systematically, so this pair needn't be a known or workable etch.", "surface": "bare monoclinic HfO₂(-111). The reacting atom is one of the top Hf atoms, chosen for its low coordination. It starts with 6 O as neighbours.", "notation": "Each energy is that of its equation's right side less the left, so it's negative where energy is released. What isn't in square brackets is a gas. acnac is 4-iminopent-2-en-2-olate.", "series": [{"series": "On oxides, a metal atom takes 3 acnac", "what_changes": "the surface", "here": "bare monoclinic HfO₂(-111)"}, {"series": "On bare monoclinic HfO₂(-111), one Hf atom takes 3 of an anionic ligand", "what_changes": "the ligand", "here": "acnac"}, {"series": "On bare monoclinic HfO₂(-111), one Hf atom takes one acnac after another", "what_changes": "their number", "here": 3}], "method": {"slab": "The slab was cut from the bulk crystal, with 3 trilayers, of which the lowest is held. Its back is bare and relaxed. For this record DFT relaxed all but the 36 held atoms of the slab's 108 (Hf₃₆O₇₂), in a periodic cell of 11.87 by 12.09 Å at 114° (1.31 nm²) that is 27.5 Å high.", "dft": "Plane-wave PAW DFT in our DFT code, with a cutoff of 570 eV (around which the plane waves fade out), the Γ point alone, Gaussian smearing of 0.02 eV and a dipole correction. Each gas is one molecule in a box, at the same cutoff. Structures were converged on r²SCAN+rVV10's own forces, to 0.03 eV/Å unless a doubt says otherwise, by our optimiser, in which a learned potential only chooses the next point. Each energy is then a single point with a search for lower electronic states, magnetic ones included. The values in HSE06-D3(BJ), rev-vdW-DF2, RPBE and ωB97M-V are such single points on r²SCAN+rVV10's structures, and not those methods' own minima or saddles. RPBE has no dispersion term, so can put a state that dispersion binds, as it does a large adsorbed molecule, far too high.", "search": "Each changed surface was searched with the potential PET-MAD-S 1.6, learned from r²SCAN without spin, with D3(BJ) added, in 624 to 768 relaxations from random starts, short hot dynamics, ligands placed anew, hops of anions and hops of protons. Only forms in which every ligand is whole and bonded to the reacting atom, and no other metal atom has moved by over 1.6 Å, were counted. Those counts include a deeper search, from new starts and with more moves of anions, for the surface with 2 acnac on its Hf atom and 2 H on its O atoms and the surface with 3 acnac on its Hf atom and 3 H on its O atoms. More starts were then made from these states' forms and their relatives' (with other ligands, or more or fewer, on this slab or a like one), and most were first relaxed and ranked with a second learned potential. Such a start led DFT to the given form of [the surface with 2 acnac on its Hf atom and 2 H on its O atoms]. This record's counts and times leave out that ranking, and the starts that weren't kept. Molecules' shapes and spins were searched with the learned potential OrbMol-v2. DFT relaxed the lowest one or few of each, and its own lowest is given. A lower form may exist."}, "known_errors": ["This sort missed our check against whether acetylacetone etches oxide powders continuously, a little or not at all, which tests only an order. Over 9 cases, the energy of an atom's whole removal from one flat face in r²SCAN+rVV10 put 7 of 20 like pairs (35%) in the measured order, where the mark was 75% and chance gives 50%. So these energies alone don't tell which oxides an acid etches. No other acid was tested. Split afterwards, 4 of 6 pairs of one valence were right, but only 3 of the other 14. The likely reason is that these energies lack the entropy of the gas that is used up, and so favour a metal that takes more ligands.", "A search with twice the effort and another seed led DFT to a form of one of the changed surfaces over 0.1 eV lower in 11 of 46 repeated cases (by up to 1.33 eV). Those repeats were made without any deeper search. On halides, slabs with 1.5 to 2.1 times the atoms changed 12 cases' energies by 0.076 eV on average (2.1% of their mean size), and by at most 0.22. VASP, on the same structures and where it found the same total moments, changed 26 cases' energies by 0.035 eV on average (1.3% of their mean size), and by at most 0.18. A finer k-mesh changed 24 cases' energies by 0.007 eV on average (0.2% of their mean size), and by at most 0.08.", "With two or more ligands on the atom, one search alone can miss a far lower form. ", "Molecules and crystals passed our check of the changes between like cases, against measured or tabulated enthalpies, which include the vibrations that these energies lack. r²SCAN+rVV10's mean errors, with their shares of the enthalpies' mean size, were 0.17 eV (5%) for 19 sublimations of halides, 0.10 eV (9%) for 13 gaseous dimers and adducts, 0.31 eV (33%) for 9 gas reactions that each exchange two to four F for Cl (half of it from InF₃ alone) and 0.33 eV (35%) for 4 reactions that form gaseous acetylacetonates. In the first two groups its values mostly lie above the enthalpies. On r²SCAN+rVV10's structures the four shares were 4, 8, 50 and 52% in HSE06-D3(BJ); 11, 10, 39 and 46% in rev-vdW-DF2; 43, 42, 41 and 53% in RPBE; 4, 5, 35 and 24% in ωB97M-V.", "Energies are electronic ones, extrapolated to no smearing, with no zero-point, thermal or entropy terms and no spin–orbit coupling. They hold for this slab and coverage, and the slab's size wasn't varied for this case.", "These are differences between minima. No barrier was calculated, nor any decomposition of the ligands, and each gas is the one written molecule, though some would condense or form larger ones."], "doubts": ["Some of these results are doubtful; see the notes after them."], "values": [{"quantity": "energy to take up the last ligand from its acid", "definition": "[the surface with 2 acnac on its Hf atom and 2 H on its O atoms] + Hacnac → [the surface with 3 acnac on its Hf atom and 3 H on its O atoms]", "eV": {"r²SCAN+rVV10": -0.42, "HSE06-D3(BJ)": -0.31, "rev-vdW-DF2": -0.28, "RPBE": 1.0, "ωB97M-V": -0.46}, "agreement": "The 4 methods with dispersion agree on the sign, and span 0.18 eV, or 43% of r²SCAN+rVV10's value. RPBE, without dispersion, has the opposite sign to r²SCAN+rVV10."}], "notes": ["In the search for the surface with 2 acnac on its Hf atom and 2 H on its O atoms, the learned potential met a form 0.18 eV below the given one, in which a ligand was no longer bonded to the reacting atom, and which DFT didn't calculate. That form was passed over, so the state may be metastable.", "With 2 acnac, 1 of the surface's own O has changed site. That state's energy includes this, on which the methods can differ much.", "In the search for the surface with 3 acnac on its Hf atom and 3 H on its O atoms, the learned potential met a form 0.96 eV below its own lowest, in which a ligand was no longer bonded to the reacting atom, and which DFT didn't calculate. That form was passed over, so the state may be metastable.", "With 3 acnac, 1 proton lies under the surface, and no way there was calculated. So that state's energy isn't that of binding on top."], "states": {"about": "All of these are r²SCAN+rVV10's, unless a key names another method. An atom's number is its place in the cell, and a bonded neighbour is any atom within about 1.3 times the sum of the covalent radii. A slab's gap and edges are those of the whole thin slab at its k-points, surface states and underside included, so they aren't the material's own. The dipole is the whole cell's, and is positive where its positive end is on top. Numbers differ from state to state. Positions are those of the reacting atom, its ligands and their bonded neighbours, or of the atoms around a vacancy, with the vacuum along +z.", "each": [{"state": "the starting surface", "formula": "Hf₃₆O₇₂", "bonded_neighbours_Å": {"Hf99": "O106 1.97, O75 1.99, O96 2.11, O78 2.24, O102 2.26, O105 2.26"}, "bonds_that_tie_it_to_the_surface_Å": {"Hf99": [1.97, 1.99, 2.11, 2.24, 2.26, 2.26]}, "bader_charges_e": {"Hf99": 2.69}, "gap_eV": {"r²SCAN+rVV10": 4.56, "HSE06-D3(BJ)": 5.67}, "band_edges_from_the_vacuum_eV": {"r²SCAN+rVV10": {"highest_filled": -6.86, "lowest_empty": -2.3}, "HSE06-D3(BJ)": {"highest_filled": -7.54, "lowest_empty": -1.87}}, "dipole_e_Å": 0.0, "positions_Å": "O75 -0.26 2.71 12.28; O78 -3.05 3.57 12.62; O96 0.09 5.15 13.83; Hf99 -1.19 3.47 13.87; O102 -2.40 1.60 14.22; O105 -2.34 5.36 14.33; O106 0.33 2.60 14.77"}, {"state": "the surface with 2 acnac on its Hf atom and 2 H on its O atoms", "formula": "Hf₃₆C₁₀H₁₈N₂O₇₄", "other_starts_relaxed_by_dft_lie_higher_by_eV": [0.29, 0.35, 0.37, 0.65, 0.65, 0.66], "bonded_neighbours_Å": {"Hf99": "O96 2.04, O75 2.10, O78 2.12, O111 2.13, O102 2.22, O105 2.22, O126 2.31", "H109": "O108 0.99", "H110": "O106 0.96"}, "bonds_that_tie_it_to_the_surface_Å": {"Hf99": [2.04, 2.1, 2.12, 2.22, 2.22]}, "ligands'_bonds_to_metal_atoms_Å": ["acnac: O111–Hf99 2.13, N117–Hf89 2.22", "acnac: O126–Hf82 2.21, O126–Hf99 2.31, N132–Hf88 2.29"], "rise_from_its_starting_place_Å": 0.07, "bader_charges_e": {"Hf99": 2.76, "O111": -1.28, "N117": -1.35, "O126": -1.31, "N132": -1.3, "sum over the ligands": -1.37}, "gap_eV": {"r²SCAN+rVV10": 3.25, "HSE06-D3(BJ)": 4.05}, "dipole_e_Å": 0.96}, {"state": "the surface with 3 acnac on its Hf atom and 3 H on its O atoms", "formula": "Hf₃₆C₁₅H₂₇N₃O₇₅", "other_starts_relaxed_by_dft_lie_higher_by_eV": [0.0], "bonded_neighbours_Å": {"Hf99": "O106 1.97, O96 2.01, O109 2.13, O105 2.21, O142 2.24, O125 2.57, N148 2.22", "H124": "O102 0.99", "H140": "O108 0.97", "H141": "O75 0.97"}, "bonds_that_tie_it_to_the_surface_Å": {"Hf99": [1.97, 2.01, 2.21]}, "ligands'_bonds_to_metal_atoms_Å": ["acnac: O109–Hf99 2.13, N115–Hf89 2.25", "acnac: O125–Hf88 2.22, O125–Hf99 2.57, N131–Hf88 2.37", "acnac: O142–Hf93 2.52, O142–Hf99 2.24, N148–Hf99 2.22"], "rise_from_its_starting_place_Å": 1.48, "bader_charges_e": {"Hf99": 2.7, "O109": -1.27, "N115": -1.35, "O125": -1.28, "N131": -1.3, "O142": -1.29, "N148": -1.31, "sum over the ligands": -2.13}, "gap_eV": {"r²SCAN+rVV10": 3.04, "HSE06-D3(BJ)": 3.84}, "band_edges_from_the_vacuum_eV": {"r²SCAN+rVV10": {"highest_filled": -4.55, "lowest_empty": -1.52}, "HSE06-D3(BJ)": {"highest_filled": -4.97, "lowest_empty": -1.13}}, "dipole_e_Å": 1.42, "positions_Å": "O75 -0.31 2.57 12.28; Hf88 2.06 5.71 13.67; Hf89 -4.22 2.00 13.51; Hf93 -1.11 6.99 13.63; O96 0.07 5.21 13.77; Hf99 -0.75 4.30 15.35; O102 -2.23 1.29 14.22; O105 -2.33 5.49 14.37; O106 0.06 2.57 14.84; O108 -5.25 6.21 14.92; O109 -2.61 3.49 16.04; C110 -3.53 3.95 16.83; C111 -3.35 5.33 17.42; C112 -4.64 3.23 17.20; C113 -4.98 1.90 16.78; C114 -5.79 1.08 17.75; N115 -4.63 1.39 15.64; H116 -3.23 6.04 16.60; H117 -2.44 5.37 18.02; H118 -4.20 5.62 18.03; H119 -5.25 3.65 17.99; H120 -6.24 0.22 17.25; H121 -5.14 0.71 18.55; H122 -6.56 1.68 18.22; H123 -4.99 0.43 15.53; H124 -1.46 1.79 14.58; O125 1.81 4.51 15.52; C126 2.58 4.29 16.53; C127 2.56 2.91 17.13; C128 3.38 5.27 17.09; C129 3.25 6.62 16.70; C130 3.69 7.68 17.68; N131 2.71 6.98 15.56; H132 3.42 2.36 16.75; H133 2.63 2.95 18.22; H134 1.68 2.37 16.80; H135 3.95 5.03 17.98; H136 4.69 7.44 18.07; H137 3.71 8.66 17.22; H138 3.01 7.69 18.54; H139 2.58 7.99 15.56; H140 -5.53 5.41 15.38; H141 -1.14 2.92 12.65; O142 -0.56 6.42 16.02; C143 -0.24 7.01 17.13; C144 -0.31 8.50 17.13; C145 0.11 6.33 18.28; C146 0.10 4.94 18.45; C147 0.47 4.41 19.81; N148 -0.26 4.10 17.51; H149 -0.03 8.91 18.10; H150 0.32 8.91 16.34; H151 -1.33 8.81 16.88; H152 0.38 6.93 19.14; H153 1.46 4.78 20.09; H154 -0.24 4.78 20.56; H155 0.47 3.33 19.84; H156 -0.26 3.14 17.83"}, {"state": "Hacnac", "formula": "C₅H₉NO", "bonded_neighbours_Å": {"H1": "N8 1.02"}, "bader_charges_e": {"H1": 0.51, "O2": -1.21, "N8": -1.28}}]}, "notes_on_the_results": {"doubts": ["In the surface with 2 acnac on its Hf atom and 2 H on its O atoms the ligands come within 3.0 Å of their periodic images, so its energy is that of a crowded layer.", "In the surface with 3 acnac on its Hf atom and 3 H on its O atoms the ligands come within 2.5 Å of their periodic images, so its energy is that of a crowded layer."]}, "run_times": ["r²SCAN+rVV10 relaxation in our DFT code, with the learned potential PET-MAD choosing the steps, 12 runs (108 to 156 atoms): 40 to 476 s each on 16 vCPUs (AMD EPYC, AMD EPYC 9755, Intel Xeon).", "r²SCAN+rVV10 single point in our DFT code, with a search for lower electronic states, 12 runs (108 to 156 atoms): 88 to 656 s each on 16 vCPUs (AMD EPYC, AMD EPYC 9755, Intel Xeon).", "search for low forms with the learned potential PET-MAD and D3(BJ), 6 runs (111 to 156 atoms): 981 to 5,750 s each on 16 vCPUs (AMD EPYC, Intel Xeon).", "search for low forms with the learned potential PET-MAD and D3(BJ), 2 runs (108 to 111 atoms): 1,807 to 2,414 s each on 32 vCPUs (AMD EPYC).", "rev-vdW-DF2 single point in our DFT code, with a search for lower electronic states, 3 runs (108 to 156 atoms): 42 to 161 s each on 16 vCPUs (AMD EPYC, AMD EPYC 9755, Intel Xeon).", "RPBE single point in our DFT code, with a search for lower electronic states, 3 runs (108 to 156 atoms): 43 to 163 s each on 16 vCPUs (AMD EPYC, AMD EPYC 9755).", "HSE06-D3(BJ) single point in our DFT code, with a search for lower electronic states (108 atoms): 19 s on one H200.", "ωB97M-V single point in our DFT code, with a search for lower electronic states (108 atoms): 45 s on one H200.", "HSE06-D3(BJ) single point in our DFT code, with a search for lower electronic states (140 atoms): 25 s on one H100.", "ωB97M-V single point in our DFT code, with a search for lower electronic states (140 atoms): 51 s on one H100.", "HSE06-D3(BJ) single point in our DFT code, with a search for lower electronic states (156 atoms): 1,028 s on 16 vCPUs (Intel Xeon).", "ωB97M-V single point in our DFT code, with a search for lower electronic states (156 atoms): 2,567 s on 16 vCPUs (Intel Xeon).", "search for a molecule's low forms with the learned potential OrbMol-v2 (16 atoms): 68 s on 8 vCPUs (Intel Xeon).", "r²SCAN+rVV10 relaxation of a molecule in our DFT code, with the learned potential OrbMol-v2 choosing the steps (16 atoms): 30 s on 16 vCPUs (AMD EPYC).", "r²SCAN+rVV10 single point of a molecule in our DFT code, with a search for lower electronic states (16 atoms): 53 s on 8 vCPUs (AMD EPYC).", "rev-vdW-DF2 single point of a molecule in our DFT code, with a search for lower electronic states (16 atoms): 33 s on 8 vCPUs (AMD EPYC).", "RPBE single point of a molecule in our DFT code, with a search for lower electronic states (16 atoms): 18 s on 8 vCPUs (AMD EPYC).", "HSE06-D3(BJ) single point of a molecule in our DFT code, with a search for lower electronic states (16 atoms): 19 s on one H200.", "ωB97M-V single point of a molecule in our DFT code, with a search for lower electronic states (16 atoms): 20 s on one H200."]}